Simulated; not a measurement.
{"series": "cyclo[C(CH3)(SiCl3)CHCHCHCH]* → (MeCp)* + SiCl3* (MeCp is methylcyclopentadienyl, C6H7), on the clean faces of conductors", "what_changes": "the face", "about": "These values are gathered from the members' own records, and the series may have further members that aren't given here. A pair of members is compared in the methods that have both. The methods disagree on it if two put it in opposite orders, each by more than any stated margin, and it's otherwise too close to tell if one is within that margin. Signs are counted likewise. A percentage is null where the mean size is within the margin. Agreement between methods doesn't show that they're right.", "quantities": [{"quantity": "the reaction's energy, in eV", "methods_and_checks": ["Plane-wave PAW DFT. rev-vdW-DF2 made the structures and vibrations, from starts that learned potentials proposed, and r²SCAN+rVV10, optB88-vdW and RPBE are single points on those structures. optB88-vdW is close kin to rev-vdW-DF2, so their agreement shows little, and RPBE has no dispersion, so it binds large fragments too weakly. A star marks what is adsorbed. Each fragment is alone in its cell on a clean face, where a film that grows is crowded and rough. Energies are electronic, with no zero-point energy unless they say so. Against 9 binding energies of H, O and small molecules on Ru, Rh and Ir, derived from measurements, the mean absolute error was 0.33 eV (29% of the mean size) in rev-vdW-DF2, 0.49 (43%) in r²SCAN+rVV10, 0.33 (29%) in optB88-vdW and 0.29 (25%) in RPBE. In rev-vdW-DF2, all of them were too strong. RPBE's error is mostly that of NH₃ and two alkanes, which it binds too weakly or not at all. In rev-vdW-DF2, 7 differences between them of over 0.2 eV (0.61 on average) were 25% off, and 100% had the right sign. So rev-vdW-DF2 missed our pass mark (0.2 eV and 25%, with differences under 50% off and 85% right in sign). Trends between faces are barely tested. No measured case had a halogen, a precursor or a large ligand, or was on Mo or a compound."], "members": [{"member": "HfSi(210)", "note": "cyclo[C(CH3)(SiCl3)CHCHCHCH]* is taken as it lands from the gas, with no full bond from its Si to the slab. A form with one may be much lower, and may be the one in which it lands on another face.", "rev-vdW-DF2": -2.25, "r²SCAN+rVV10": -2.15, "optB88-vdW": -2.31, "RPBE": -2.06}, {"member": "PtSi(011)", "note": "cyclo[C(CH3)(SiCl3)CHCHCHCH]* is taken as it lands from the gas, with no full bond from its Si to the slab. A form with one may be much lower, and may be the one in which it lands on another face.", "rev-vdW-DF2": -0.6, "r²SCAN+rVV10": -0.66, "optB88-vdW": -0.6, "RPBE": -0.77}, {"member": "ScSi(010)", "note": "cyclo[C(CH3)(SiCl3)CHCHCHCH]* is taken as it lands from the gas, with no full bond from its Si to the slab. A form with one may be much lower, and may be the one in which it lands on another face.", "rev-vdW-DF2": -2.99, "r²SCAN+rVV10": -2.96, "optB88-vdW": -3.02, "RPBE": -3.06}, {"member": "ZrSi₂(021)", "note": "cyclo[C(CH3)(SiCl3)CHCHCHCH]* is taken as it lands from the gas, with no full bond from its Si to the slab. A form with one may be much lower, and may be the one in which it lands on another face.", "rev-vdW-DF2": -1.05, "r²SCAN+rVV10": -1.08, "optB88-vdW": -1.04, "RPBE": -0.9}], "agreement": {"margin": 0.05, "all methods but RPBE": {"on_each_member's_sign": {"agree": 4, "disagree": 0}, "on_each_pair's_order": {"agree": 6, "disagree": 0}}, "all methods": {"on_each_member's_sign": {"agree": 4, "disagree": 0}, "on_each_pair's_order": {"agree": 6, "disagree": 0}}, "r²SCAN+rVV10 against rev-vdW-DF2": {"on_each_member's_sign": {"agree": 4, "disagree": 0}, "on_each_pair's_order": {"agree": 6, "disagree": 0}, "mean_difference": 0.01, "mean_absolute_difference_as_percent_of_the_mean_size": 3.2, "mean_absolute_difference_in_changes_between_members_as_percent_of_their_mean_size": 6.5}, "optB88-vdW against rev-vdW-DF2": {"on_each_member's_sign": {"agree": 4, "disagree": 0}, "on_each_pair's_order": {"agree": 6, "disagree": 0}, "mean_difference": -0.02, "mean_absolute_difference_as_percent_of_the_mean_size": 1.5, "mean_absolute_difference_in_changes_between_members_as_percent_of_their_mean_size": 2.9}, "RPBE against rev-vdW-DF2": {"on_each_member's_sign": {"agree": 4, "disagree": 0}, "on_each_pair's_order": {"agree": 6, "disagree": 0}, "mean_difference": 0.025, "mean_absolute_difference_as_percent_of_the_mean_size": 8.4, "mean_absolute_difference_in_changes_between_members_as_percent_of_their_mean_size": 15.5}}}, {"quantity": "the barrier, as the rise from the reactants to the highest of them, the top and the products, in eV", "methods_and_checks": ["Plane-wave PAW DFT. rev-vdW-DF2 made the structures and vibrations, from starts that learned potentials proposed, and r²SCAN+rVV10, optB88-vdW and RPBE are single points on those structures. optB88-vdW is close kin to rev-vdW-DF2, so their agreement shows little, and RPBE has no dispersion, so it binds large fragments too weakly. A star marks what is adsorbed. Each fragment is alone in its cell on a clean face, where a film that grows is crowded and rough. Energies are electronic, with no zero-point energy unless they say so. Against 15 barriers of small molecules on Ru, Rh, Ir and NiAl, derived from measurements (three are those of functionals that match molecular beams, one of them RPBE), the mean absolute error was 0.41 eV (46% of the mean size) in rev-vdW-DF2, 0.50 (55%) in r²SCAN+rVV10, 0.35 (39%) in optB88-vdW and 0.16 (18%) in RPBE. On average rev-vdW-DF2 put the 7 from the gas 0.56 eV (77%) too low, the 5 splittings on the surface 0.29 eV (31%) too low and the 3 recombinations 0.28 eV (22%) too high. In rev-vdW-DF2, 29 differences between them of over 0.2 eV (0.87 on average) were 58% off, and 86% had the right sign. So rev-vdW-DF2 missed our pass mark (0.2 eV and 25%, with differences under 50% off and 85% right in sign). RPBE met it. Trends between faces are barely tested. No measured case had a halogen, a precursor or a large ligand, or was on Mo or a silicide."], "members": [{"member": "HfSi(210)", "note": "cyclo[C(CH3)(SiCl3)CHCHCHCH]* is taken as it lands from the gas, with no full bond from its Si to the slab. A form with one may be much lower, and may be the one in which it lands on another face.", "rev-vdW-DF2": 0.88, "r²SCAN+rVV10": 1.11, "optB88-vdW": 0.88, "RPBE": 1.14}, {"member": "PtSi(011)", "note": "Further bonds part past its top. cyclo[C(CH3)(SiCl3)CHCHCHCH]* is taken as it lands from the gas, with no full bond from its Si to the slab. A form with one may be much lower, and may be the one in which it lands on another face.", "rev-vdW-DF2": 2.0, "r²SCAN+rVV10": 2.31, "optB88-vdW": 1.91, "RPBE": 1.87}, {"member": "ScSi(010)", "note": "On the lowest proposed path DFT couldn't converge this step's saddle, so the barrier is only an estimate, which may be too high or too low. cyclo[C(CH3)(SiCl3)CHCHCHCH]* is taken as it lands from the gas, with no full bond from its Si to the slab. A form with one may be much lower, and may be the one in which it lands on another face. ", "rev-vdW-DF2": 0.26, "r²SCAN+rVV10": 0.29, "optB88-vdW": 0.25, "RPBE": 0.26}, {"member": "ZrSi₂(021)", "note": "Further bonds part past its top. cyclo[C(CH3)(SiCl3)CHCHCHCH]* is taken as it lands from the gas, with no full bond from its Si to the slab. A form with one may be much lower, and may be the one in which it lands on another face.", "rev-vdW-DF2": 1.38, "r²SCAN+rVV10": 1.57, "optB88-vdW": 1.33, "RPBE": 1.16}], "agreement": {"margin": 0.05, "all methods but RPBE": {"on_each_member's_sign": {"agree": 4, "disagree": 0}, "on_each_pair's_order": {"agree": 6, "disagree": 0}}, "all methods": {"on_each_member's_sign": {"agree": 4, "disagree": 0}, "on_each_pair's_order": {"agree": 5, "disagree": 0, "too_close_to_tell": 1}}, "r²SCAN+rVV10 against rev-vdW-DF2": {"on_each_member's_sign": {"agree": 4, "disagree": 0}, "on_each_pair's_order": {"agree": 6, "disagree": 0}, "mean_difference": 0.19, "mean_absolute_difference_as_percent_of_the_mean_size": 16.8, "mean_absolute_difference_in_changes_between_members_as_percent_of_their_mean_size": 15.4}, "optB88-vdW against rev-vdW-DF2": {"on_each_member's_sign": {"agree": 4, "disagree": 0}, "on_each_pair's_order": {"agree": 6, "disagree": 0}, "mean_difference": -0.0375, "mean_absolute_difference_as_percent_of_the_mean_size": 3.3, "mean_absolute_difference_in_changes_between_members_as_percent_of_their_mean_size": 5.4}, "RPBE against rev-vdW-DF2": {"on_each_member's_sign": {"agree": 4, "disagree": 0}, "on_each_pair's_order": {"agree": 5, "disagree": 0, "too_close_to_tell": 1}, "mean_difference": -0.0225, "mean_absolute_difference_as_percent_of_the_mean_size": 13.5, "mean_absolute_difference_in_changes_between_members_as_percent_of_their_mean_size": 27.4}}}]}